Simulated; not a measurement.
{"formula": "Sc3FeGa5", "space_group": "Amm2", "property": "electric field gradients and quadrupole couplings", "method": {"name": "r²SCAN", "program": "dft", "known_error": "In our tests on 74 crystals, none a known magnet or with a U, 83 quadrupole couplings lay typically 10% from the measured ones, but small ones can be far off, and in four salts with nearly degenerate d orbitals Fe's Mössbauer splittings were mostly 1.6 to 3 times too large."}, "notes": ["The gradients are for atoms at rest. Vzz is the tensor's principal value of largest size. A coupling is the size of eQVzz/h, for the isotope's tabulated quadrupole moment Q (Stone, IAEA, INDC(NDS)-0833, 2021). A site's number counts its element's sites in the structure's order.", "The gradients are those of the magnetic state, whose order, uneven filling of the orbitals or slight distortion can give a site a gradient or an asymmetry that the structure's symmetry forbids. Where it makes a site's atoms differ, the largest is given. An NQR line leaves out the hyperfine field of that order, which would split it.", "The remaining notes are on the crystal's structure and ground state.", "r²SCAN puts the magnetic metals Cr, Fe and Co too low in energy beside many of their compounds, so one that has been made can seem unstable, most of all where that element is among its competing phases.", "r²SCAN can give a metal moments that are too large, or that the real one lacks, and can choose the wrong order."], "caution": "Some of these results are doubtful; see the notes after them.", "structure": {"cell": {"a": 4.055, "b": 11.824, "c": 6.465}, "sites": [["Sc", "2a", 0, 0, 0], ["Sc", "4d", 0, 0.211, 0.3466], ["Fe", "2b", 0.5, 0, 0.3209], ["Ga", "2a", 0, 0, 0.542], ["Ga", "4e", 0.5, 0.1311, 0.6618], ["Ga", "4e", 0.5, 0.1574, 0.0605]], "relaxed_in": "r²SCAN", "starting_structure": "a guess, made by putting other elements into another crystal's structure, and relaxing or resizing it with learned potentials"}, "values": {"sites": {"Sc1": {"Vzz_1e21_V_per_m2": 1.99, "asymmetry": 0.36, "isotope": "45Sc", "quadrupole_coupling_size_MHz": 10.6, "highest_NQR_line_MHz": 2.24}, "Sc2": {"Vzz_1e21_V_per_m2": -2.86, "asymmetry": 0.31, "isotope": "45Sc", "quadrupole_coupling_size_MHz": 15.2, "highest_NQR_line_MHz": 3.23}, "Fe": {"Vzz_1e21_V_per_m2": -2.89, "asymmetry": 0.7}, "Ga1": {"Vzz_1e21_V_per_m2": 2.79, "asymmetry": 0.09, "Vzz_axis": "along b", "isotope": "69Ga", "quadrupole_coupling_size_MHz": 11.6, "highest_NQR_line_MHz": 5.79}, "Ga2": {"Vzz_1e21_V_per_m2": -3.35, "asymmetry": 0.76, "Vzz_axis": "towards a neighbouring Ga", "isotope": "69Ga", "quadrupole_coupling_size_MHz": 13.9, "highest_NQR_line_MHz": 7.57}, "Ga3": {"Vzz_1e21_V_per_m2": 5.84, "asymmetry": 0.88, "Vzz_axis": "at 89° to its shortest bond (to Fe)", "isotope": "69Ga", "quadrupole_coupling_size_MHz": 24.1, "highest_NQR_line_MHz": 13.5}}}, "ground_state": {"method": "r²SCAN", "program": "dft", "energy_above_hull_meV_per_atom": 35, "magnetic_order": "ferromagnetic", "kind_of_order_is_decided_in_this_method": false}, "notes_on_the_results": {"notes": ["By Löwdin's projections, Ga1's p orbital along the axis of Vzz holds 0.80 electrons, and the two across it 0.86 each on average; Ga2's p orbital along the axis of Vzz holds 0.85 electrons, and the two across it 0.76 each on average; Ga3's p orbital along the axis of Vzz holds 0.78 electrons, and the two across it 0.95 each on average. These counts move charge from anions to cations, so they compare only between sites with like neighbours, and to about 0.03 electron. In our tests an imbalance of under 0.2 electron followed the gradient poorly.", "At Sc1, Sc2 and Fe, a coarser mesh of k-points may change the gradient by up to a quarter, or by 0.04 × 10²¹ V/m² where it is small.", "Where the asymmetry is near 1, Vzz's sign and axis say little.", "The remaining notes are on the crystal's structure and ground state.", "The magnetic order is undecided, since the lowest states are too close to rank with confidence."]}, "run_times": {"this_property": ["r²SCAN single point with electric field gradients, 2 runs (9 atoms, spin-polarised): 87 s (1,200 k-points) and 2.8 min (2,560 k-points) on 16 vCPUs (AMD EPYC).", "r²SCAN single point (9 atoms, 576 k-points, spin-polarised): 45 s on 16 vCPUs (AMD EPYC).", "Together these used 80 vCPU-minutes."]}}